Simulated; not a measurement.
{"formula": "BaNiGa2", "space_group": "Cmcm", "property": "relaxed structure and formation energy", "method": {"name": "r²SCAN", "program": "dft", "known_error": "On alloys and other crystals with few anions or none in our tests, it missed measured formation enthalpies by 0.05 eV per atom and volumes by 1.5% on average. Its competing phases and elements may have used any of our builds. Put on one zero, their energies agreed within 0.13 meV per atom in nine of ten, but about one magnetic run in fifty ended in another state."}, "notes": ["A learned potential took the relaxation's first steps, and DFT finished it. No distortion of lower symmetry was looked for, except any that an order of spins or orbitals brings, so the crystal may be unstable against one.", "The hull is built from a list of measured and predicted phases of these elements, in the same method. Most of those were relaxed by a learned potential and then loosely by DFT, which in a few left the potential's cell as it was.", "In our tests the cohesive energies of 22 transition metals missed by 0.4 eV per atom on average, and a compound carries its elements' errors in proportion.", "The states at the Fermi level are averaged over about 0.1 eV.", "The formation energy is relative to bcc Ba, ferromagnetic fcc Ni and α-Ga.", "Our list of phases has no other structure of this formula, so none was compared."], "values": {"formation_energy_eV_per_atom": -0.468, "energy_above_hull_meV_per_atom": 16, "cohesive_energy_eV_per_atom": 3.56, "band_gap_eV": 0.0, "states_at_fermi_level_per_eV_per_atom": 0.56, "unenhanced_sommerfeld_coefficient_mJ_per_K2_per_mol_of_atoms": 1.32, "density_g_per_cm3": 6.35, "volume_Å3_per_atom": 21.92, "magnetic_order": "none", "dimensions_of_bonding": 3, "is_polar": false, "nearest_neighbours_Å": {"Ni–Ga": 2.45, "Ba–Ni": 3.21}, "neighbours": {"Ba": "3 Ni (1 at 3.21 and 2 at 3.49 Å), 10 Ga (4 at 3.50, 2 at 3.54 and 4 at 3.69 Å) and 4 Ba (2 at 3.68 and 2 at 4.09 Å)", "Ni": "6 Ga (2 at 2.45 and 4 at 2.48 Å) and 3 Ba (1 at 3.21 and 2 at 3.49 Å)", "Ga": "3 Ni (1 at 2.45 and 2 at 2.48 Å), 3 Ga (1 at 2.67 and 2 at 2.68 Å) and 5 Ba (2 at 3.50, 1 at 3.54 and 2 at 3.69 Å)"}, "lowest_mixture_of_other_formulas": [{"formula": "BaNi2Ga3", "space_group": "Cmcm", "share_of_atoms": 0.75, "formation_energy_eV_per_atom": -0.483, "structure_is_by_analogy": true}, {"formula": "Ba8Ga7", "space_group": "P2_13", "share_of_atoms": 0.144, "formation_energy_eV_per_atom": -0.468, "structure_is_from": "the Materials Project"}, {"formula": "Ba5Ga6", "space_group": "P6_3/mcm", "share_of_atoms": 0.106, "formation_energy_eV_per_atom": -0.515, "structure_is_from": "the Materials Project"}], "energy_above_that_mixture_meV_per_atom": 16}, "structure": {"cell": {"a": 4.089, "b": 12.082, "c": 7.1}, "sites": [["Ba", "4c", 0, 0.0406, 0.25], ["Ni", "4c", 0, 0.7752, 0.25], ["Ga", "8f", 0, 0.3121, 0.062]], "relaxed_in": "r²SCAN", "before_relaxation": {"source": "a calculated one from the Alexandria database", "space_group": "Cmcm", "cell": {"a": 4.132, "b": 12.206, "c": 7.164}, "sites": [["Ba", "4c", 0, 0.0436, 0.25], ["Ni", "4c", 0, 0.775, 0.25], ["Ga", "8f", 0, 0.3156, 0.0618]]}}, "notes_on_the_results": {"notes": ["The relaxed crystal is itself among the listed phases, one built by analogy with a form of CaNiGa₂.", "No lower state came from starting with parallel or opposed spins."]}, "run_times": {"relaxation_and_ground_state": ["The learned potential PET-OMat, first guess at the structure, which DFT may not use (8 atoms): 12 s on 4 vCPUs (AMD EPYC).", "r²SCAN single point, 7 runs (8 atoms): from 9 s (192 k-points, light settings) to 24 s (480 k-points) on 4 vCPUs (AMD EPYC), summing to 1.9 min.", "r²SCAN single point, 4 runs (16 atoms, 96 k-points, spin-polarised, light settings): 9 to 20 s each on 16 vCPUs (AMD EPYC), summing to 54 s.", "r²SCAN relaxation (8 atoms, 216 k-points, 7 steps): 18 s on 16 vCPUs (AMD EPYC).", "r²SCAN single point with band energies (8 atoms, 240 k-points, bands at 204 k-points): 15 s on 16 vCPUs (AMD EPYC).", "Together these used 31 vCPU-minutes."]}}